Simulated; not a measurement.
{"formula": "Pb5Bi2Se2S6", "space_group": "P-3m1", "property": "one free layer's structure and bands, and the energy to peel it off the crystal", "method": {"name": "r²SCAN+rVV10, with HSE06 for the gap that is marked so", "program": "dft", "known_error": "In our tests its exfoliation energies lay within the wide scatter of measurements for three crystals and 35% under the one measurement for a fourth, the gaps of 11 monolayers were on average a fifth narrower than tunnelling spectra give on a substrate (which itself narrows them), and the ionisation energies of three dichalcogenides were within 0.15 eV of the usual values on a substrate, so that with the narrow gaps their affinities came out 0.4 to 0.6 eV too large, while wide-gap BN's ionisation energy was 1.5 eV too small. Those tests were all without HSE06."}, "notes": ["The layer's other figures leave out spin–orbit coupling.", "The shortest contact between the crystal's layers is Se–Se.", "The layer was relaxed with about 14 Å of vacuum between its images, keeping its symmetry, and wasn't tested for distortions or unstable vibrations. Its cell is converged to about 0.3% by its stress, with any steps made between relaxations in fixed cells.", "The space group and the ground state are the bulk crystal's, as are the sizes of the errors in the later notes, though their warnings about the method hold for the layer too.", "The remaining notes are on the crystal's structure and ground state.", "The ground state's two gaps alone don't show whether spin–orbit coupling has inverted the bands.", "Without spin–orbit coupling, the gap in r²SCAN+rVV10 of a compound of Pb, Bi or Po can be far wider than the real one, as it is in PbTe and Bi₂Te₃.", "With spin–orbit coupling a gap in r²SCAN+rVV10 is usually too narrow, unless the bands are inverted, so it needn't be nearer the real one than the gap without."], "caution": "Some of these results are doubtful; see the notes after them.", "values": {"exfoliation_energy_meV_per_Å2": 18.6, "exfoliation_energy_meV_per_atom": 19, "layer_band_gap_eV": 0.74, "layer_gap_is_direct": true, "layer_valence_top_at": "Γ", "layer_conduction_bottom_at": "Γ", "layer_band_gap_hse06_eV": 0.93, "layer_band_gap_with_spin_orbit_eV": 0.35, "layer_ionisation_energy_eV": 5.71, "layer_electron_affinity_eV": 4.97, "layer_magnetic_order": "none", "layer_thickness_between_outermost_nuclei_Å": 24.01, "layer_strain_when_freed_percent": 0.0, "layer_spacing_in_the_crystal_Å": 26.8, "shortest_contact_between_layers_Å": 3.69}, "structure": {"free_layer": {"layer_group_in_its_standard_setting": "p-3m1", "cell": {"a": 4.162, "b": 4.162, "gamma": 120.0}, "columns": ["element", "x", "y", "height_Å"], "atoms": [["Pb", 0.6667, 0.3333, -6.944], ["Pb", 0.3333, 0.6667, -3.469], ["Pb", 0.0, 0.0, 0.0], ["Pb", 0.6667, 0.3333, 3.469], ["Pb", 0.3333, 0.6667, 6.944], ["Bi", 0.0, 0.0, -10.474], ["Bi", 0.0, 0.0, 10.474], ["Se", 0.6667, 0.3333, -12.004], ["Se", 0.3333, 0.6667, 12.004], ["S", 0.3333, 0.6667, -8.665], ["S", 0.0, 0.0, -5.198], ["S", 0.6667, 0.3333, -1.733], ["S", 0.3333, 0.6667, 1.733], ["S", 0.0, 0.0, 5.198], ["S", 0.6667, 0.3333, 8.665]], "relaxed_in": "r²SCAN+rVV10"}, "bulk_crystal": {"cell": {"a": 4.162, "c": 26.801}, "sites": [["Pb", "1a", 0, 0, 0], ["Pb", "2d", "1/3", "2/3", 0.1294], ["Pb", "2d", "1/3", "2/3", 0.741], ["Bi", "2c", 0, 0, 0.3906], ["Se", "2d", "1/3", "2/3", 0.5521], ["S", "2c", 0, 0, 0.194], ["S", "2d", "1/3", "2/3", 0.3233], ["S", "2d", "1/3", "2/3", 0.9353]], "relaxed_in": "r²SCAN+rVV10", "starting_structure": "a guess, made by putting other elements into another crystal's structure, and relaxing or resizing it with learned potentials"}}, "ground_state": {"method": "r²SCAN+rVV10", "program": "dft", "energy_above_hull_meV_per_atom": 4, "magnetic_order": "none"}, "notes_on_the_results": {"notes": ["Where the edges lie is less sure than the gap, since other valleys may come close.", "In HSE06, by the DFT code, at the same positions and without spin–orbit coupling, the layer's gap is 0.93 eV, direct or nearly so. The crystal's gap in HSE06 is 0.82 eV.", "In the DFT code's r²SCAN+rVV10, the layer's gap is 0.35 eV with spin–orbit coupling and 0.74 eV without. The gaps alone don't show whether it has inverted the bands."]}, "run_times": {"this_property": ["r²SCAN+rVV10 single point, 7 runs (15 atoms): from 17 s (36 k-points, cell with vacuum) to 67 s (128 k-points) on 4 vCPUs (Intel Xeon), summing to 3.9 min.", "r²SCAN+rVV10 single point (15 atoms, 128 k-points): 30 s on 16 vCPUs (Intel Xeon).", "r²SCAN+rVV10 relaxation in a fixed cell, 2 runs (15 atoms, 64 k-points, cell with vacuum): 17 s (4 steps) and 18 s (6 steps) on 16 vCPUs (Intel Xeon).", "r²SCAN+rVV10 single point with band energies, 4 runs (15 atoms, 64 k-points, cell with vacuum): from 9 s (bands at 6 k-points) to 30 s (bands at 37 k-points) on 16 vCPUs (Intel Xeon), summing to 59 s.", "HSE06 single point with band energies (15 atoms, 49 k-points, bands at 5 k-points, cell with vacuum): 75 s on 32 vCPUs (Intel Xeon).", "HSE06 single point with band energies (15 atoms, 49 k-points, bands at 3 k-points): 80 s on 16 vCPUs (Intel Xeon).", "r²SCAN+rVV10+SOC single point with band energies, 2 runs (15 atoms, 36 k-points, cell with vacuum): 17 s (with a search for the band edges over many further k-points) and 28 s (bands at 7 k-points) on 16 vCPUs.", "Together these used 2.0 vCPU-hours."]}}